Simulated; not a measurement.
{"formula": "RbAs4F13", "space_group": "I-4", "property": "band gap", "method": {"name": "HSE06, without phonons or spin–orbit coupling, but for the values that name the coupling", "program": "dft"}, "notes": ["HSE06's band edges were sought on its k-mesh, at points where the ground state's bands lie at or near their edges, and where its own levels pointed to a narrower gap. So a place that symmetry doesn't fix is usually taken from those bands, and is only rough.", "Coordinates of k are in the reciprocal axes of the conventional cell."], "values": {"band_gap_eV": 6.93, "gap_type": "indirect", "valence_top_at": "Γ", "conduction_bottom_at": "near k = (0, 0, 0.67)", "least_direct_gap_eV": 7.1, "least_direct_gap_at": "near k = (0, 0, 0.5)", "band_gap_with_spin_orbit_eV": 6.92}, "structure": {"cell": {"a": 9.47, "c": 6.466}, "sites": [["Rb", "2a", 0, 0, 0], ["As", "8g", 0.0107, 0.3026, 0.4885], ["F", "2c", 0, 0.5, 0.25], ["F", "8g", 0.0746, 0.1617, 0.6468], ["F", "8g", 0.0885, 0.6473, 0.9202], ["F", "8g", 0.1072, 0.2358, 0.2804]], "relaxed_in": "r²SCAN", "starting_structure": "a guess, made by putting other elements into another crystal's structure, and relaxing or resizing it with learned potentials"}, "ground_state": {"method": "r²SCAN", "program": "dft", "energy_above_hull_meV_per_atom": 0, "band_gap_eV": 5.92, "magnetic_order": "none"}, "notes_on_the_results": {"notes": ["The gap with spin–orbit coupling is HSE06's, less the 0.01 eV that the coupling takes from the gap in r²SCAN on this structure."], "on_the_method": {"known_error": "In our tests on 19 halides to which it gave over 6 eV, HSE06 was 2 eV narrower than the measured gap on average."}}, "run_times": {"this_property": ["HSE06 single point with band energies (18 atoms, 3×3×3 k-mesh, bands at 6 k-points): 26 s on 16 vCPUs (AMD EPYC).", "r²SCAN+SOC single point with band energies (18 atoms, 32 k-points, with a search for the band edges over many further k-points): 72 s on 16 vCPUs (Intel Xeon).", "Together these used 26 vCPU-minutes.", "Of these, the runs added for a study of the band edges with spin–orbit coupling (methods run: r²SCAN+SOC) used 19 vCPU-minutes.", "A calculation may also rest on runs that weren't added for it."]}}